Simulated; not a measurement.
{"material": "amorphous SiO₂/largely crystalline HfO₂ with an oxide layer of 75% Al and 25% Zr", "family": "dipole layers between amorphous silica and largely crystalline hafnia", "design": {"dopant": "Al", "codopant": "Zr", "share": 25}, "added_cations_1e14_per_cm2": {"Al": 5.44, "Zr": 1.81}, "method": "Learned potentials made this structure. NEP89 quenched the two films, and PET-MAD relaxed them, and then, with every mass set to 25 u, melted the middle of the stack at 5000 K, held it at 3200 K for 4.5 ps, cooled it to 1400 K in 9 ps and then to 100 K, and relaxed it. r²SCAN at 500 eV (PAW, Γ point, dipole correction) then relaxed it for up to 12 steps, towards 0.12 eV/Å. Atoms tagged 0 stayed where the potentials put them, and those tagged 2 moved as one body. The undoped stacks' and crystalline oxides' values were calculated beforehand in the DFT code, with the same PAW files. A threshold shift is the vacuum step of a blank, which is the same stack with a layer of HfO₂, less this stack's.", "check_against_measurements": "This method missed its check: for six elements, differences between mean shifts were 0.32 V off, where 0.25 was allowed and predicting no change gives 0.44. That supports a large change's direction, and not its size. The other quantities are unchecked. Measured with Al alone, in other stacks: +40 mV for each 10¹⁴/cm² (Suarez-Segovia et al., IEEE Electron Device Letters), and +0.12 V for 0.56 nm of its oxide (Zheng et al., IEEE Transactions on Electron Devices, 2022). No measured shift was compared for Zr.", "limits": "There is no silicon channel, gate metal or fixed charge, and the layer was put at the interface by hand. The potentials have no explicit long-range electrostatics. PET-MAD's energies favour large dipoles more than r²SCAN's do, so it probably exaggerates differences between layers. The slab's free faces can set its gap. The melt's height is fixed by an assumed volume for each oxide, which the added thickness mostly repeats.", "note": "This is one small glass. Its step scatters from glass to glass by 0.6 to 1.2 V, depending on the layer, so only the mean of many is a prediction. A state's shares are as the DFT code divides it among the atoms, and another division would give other shares.", "zero_of_the_shifts": "The blank only adds HfO₂ to HfO₂, which should shift nothing, yet its vacuum step lies 0.26 ± 0.05 V from that of the stack with no layer, for an unknown cause. So the zero of these shifts is unsure by about that much, and those from the blank were mostly more negative than the measured ones.", "threshold_shift_of_all_cells_V": {"mean": 0.137, "standard_error": 0.077, "cells": 126, "mean_from_the_stack_with_no_layer": 0.397}, "r2SCAN": {"vacuum_step_hafnia_less_silica_eV": -0.976, "slab_gap_eV": 3.152, "highest_filled_state_shares": {"O": 0.95, "Si": 0.01, "Hf": 0.01, "Zr": 0.0, "Al": 0.03}, "lowest_empty_state_shares": {"O": 0.39, "Si": 0.0, "Hf": 0.61, "Zr": 0.0, "Al": 0.0}, "threshold_shift_V": -0.815, "largest_force_left_eV_per_angstrom": 0.052, "dopants": {"Al": {"effective_coordination_number": 4.19, "oxygen_bond_angstrom": 1.796, "share_of_its_oxygens_on_Si": 0.33, "share_of_its_oxygens_on_Hf": 0.75}, "Zr": {"effective_coordination_number": 4.82, "oxygen_bond_angstrom": 2.037, "share_of_its_oxygens_on_Si": 0.73, "share_of_its_oxygens_on_Hf": 0.27}}, "Si_O_Si_bridges": 39, "oxygens_on_one_Si": 17, "O_O_bonds": 0}, "structure_from_the_learned_potentials": {"cell_angstrom": [10.5, 10.5, 28.0], "elements": "O O Si O Si O Si O O O O Si O Si O O Si O O O O O O Si O O O O Si O O O Si Si Si O O Si O O Si O Si O O Si Si O O Si O Si Si O Si Si O O O O O O O O O O O Si O O Si Si Hf O O Hf O Hf Hf O O O O O O Hf O Hf O O O O O Hf Hf O Hf Hf O O Hf Hf O O Hf Hf Hf O O Hf O Hf O O O O O O Hf Hf O O O Hf O Hf O O O O O O O O O O O O Hf O O O Hf Hf Zr Zr O O Al O O O O O O Al Al O O Al Al O Al O O", "tags": "111000110001001010101111110011110111101001001100010100001011100110110101222222112212222211212222122111211211212111222212121211211121111121121121111111111111111111111", "positions_angstrom": [[6.975, 3.004, 10.454], [2.903, 5.128, 9.906], [0.22, 8.728, 12.457], [10.055, 2.446, 8.845], [4.059, 4.326, 5.895], [10.076, 6.903, 7.687], [3.182, 9.076, 13.156], [0.16, 10.245, 11.926], [9.13, 8.247, 5.808], [6.52, 6.773, 7.65], [8.006, 0.011, 5.74], [5.078, 9.75, 10.814], [5.602, 4.932, 5.829], [1.937, 6.441, 5.587], [1.313, 7.104, 9.618], [5.473, 0.71, 6.478], [8.366, 7.596, 11.299], [7.048, 4.171, 7.882], [7.815, 8.953, 11.852], [9.766, 10.467, 7.593], [8.98, 0.468, 10.075], [9.846, 5.099, 13.516], [4.08, 0.351, 10.026], [3.43, 1.615, 9.309], [5.385, 5.13, 9.44], [1.689, 5.689, 12.084], [3.003, 5.303, 5.049], [2.064, 6.485, 7.212], [9.575, 0.853, 11.543], [7.888, 6.279, 12.136], [4.524, 2.94, 9.219], [3.547, 8.195, 14.454], [3.913, 1.186, 6.322], [1.515, 5.714, 10.489], [6.337, 3.818, 9.298], [8.4, 0.976, 12.625], [1.78, 8.436, 12.621], [9.46, 9.825, 6.103], [6.045, 0.246, 11.663], [7.665, 1.368, 7.935], [1.809, 9.397, 5.845], [7.983, 7.46, 9.688], [6.841, 5.403, 6.826], [6.835, 9.361, 7.854], [10.006, 7.662, 11.464], [0.534, 2.899, 10.058], [6.793, 7.977, 8.709], [0.389, 10.054, 5.319], [3.007, 0.001, 5.612], [9.958, 8.86, 15.483], [3.948, 2.685, 5.603], [3.958, 4.534, 8.936], [1.074, 7.456, 8.048], [0.328, 6.162, 5.282], [9.141, 1.09, 8.609], [9.542, 6.713, 6.16], [6.443, 0.952, 14.084], [3.537, 4.511, 7.376], [9.379, 10.282, 16.007], [9.974, 8.621, 13.901], [0.474, 4.515, 10.076], [3.166, 1.264, 7.767], [1.465, 8.93, 7.407], [10.401, 2.277, 11.417], [5.624, 8.569, 9.79], [2.218, 7.992, 5.082], [4.21, 8.94, 11.919], [8.239, 5.334, 13.418], [8.254, 5.712, 6.047], [2.069, 2.289, 9.886], [6.946, 0.243, 6.984], [4.312, 3.716, 14.383], [9.802, 8.829, 22.514], [2.798, 2.332, 20.945], [8.047, 4.736, 22.94], [8.05, 0.922, 21.425], [9.796, 2.334, 20.942], [4.549, 0.922, 21.428], [4.698, 5.168, 17.324], [8.057, 1.21, 19.33], [2.798, 7.58, 20.928], [1.05, 9.974, 22.946], [4.345, 0.065, 16.179], [8.053, 9.978, 22.946], [9.8, 5.052, 21.126], [6.3, 8.831, 22.518], [6.298, 10.307, 21.136], [1.051, 6.168, 21.408], [10.165, 9.425, 18.333], [4.659, 3.715, 18.975], [4.546, 9.977, 22.951], [2.43, 9.576, 18.139], [9.805, 7.58, 20.926], [2.8, 3.585, 22.526], [6.299, 3.588, 22.522], [8.047, 2.292, 22.897], [2.825, 2.744, 18.82], [9.798, 3.586, 22.524], [9.801, 10.306, 21.13], [6.831, 8.995, 17.044], [2.848, 1.37, 15.115], [7.992, 4.85, 16.706], [4.551, 2.29, 22.902], [6.417, 6.544, 16.986], [6.383, 7.794, 18.714], [1.05, 0.921, 21.424], [9.832, 2.81, 19.027], [4.596, 6.433, 19.148], [1.05, 7.532, 22.884], [9.595, 7.489, 18.753], [1.05, 4.73, 22.942], [1.205, 5.315, 17.204], [4.648, 2.43, 15.376], [2.911, 4.227, 17.343], [6.3, 5.053, 21.12], [8.052, 7.538, 22.879], [6.295, 2.333, 20.941], [2.801, 5.05, 21.128], [3.004, 7.816, 18.879], [8.05, 6.171, 21.406], [9.864, 1.713, 17.394], [4.551, 4.734, 22.942], [7.954, 6.425, 19.308], [2.799, 8.829, 22.516], [1.041, 1.278, 19.306], [8.194, 10.319, 17.756], [1.045, 2.287, 22.899], [2.691, 3.322, 14.137], [7.995, 8.906, 19.212], [6.678, 1.215, 17.17], [6.302, 7.583, 20.927], [1.064, 8.924, 15.97], [0.992, 3.9, 18.835], [9.732, 5.68, 17.542], [8.114, 3.731, 18.651], [6.223, 3.91, 17.081], [4.553, 7.537, 22.879], [4.717, 8.994, 18.756], [6.377, 2.571, 18.709], [2.8, 10.305, 21.132], [2.972, 6.884, 17.079], [4.481, 1.189, 19.165], [4.55, 6.169, 21.407], [0.853, 0.205, 17.386], [6.664, 2.339, 12.479], [1.206, 4.912, 13.884], [5.031, 3.401, 12.984], [9.053, 7.786, 16.313], [7.149, 10.0, 13.102], [7.025, 8.819, 14.384], [4.47, 5.062, 15.227], [2.613, 1.46, 17.263], [3.008, 0.129, 13.625], [1.387, 6.319, 15.253], [8.603, 3.33, 15.706], [10.124, 2.505, 15.801], [4.008, 10.46, 17.932], [0.864, 1.295, 15.363], [1.103, 6.768, 19.066], [7.245, 7.738, 15.688], [5.76, 1.01, 15.668], [0.649, 3.952, 15.81], [2.384, 7.726, 15.6], [7.655, 3.865, 13.127], [7.716, 5.96, 14.866]]}, "structure_after_r2SCAN": {"cell_angstrom": [10.5, 10.5, 28.0], "elements": "O O Si O Si O Si O O O O Si O Si O O Si O O O O O O Si O O O O Si O O O Si Si Si O O Si O O Si O Si O O Si Si O O Si O Si Si O Si Si O O O O O O O O O O O Si O O Si Si Hf O O Hf O Hf Hf O O O O O O Hf O Hf O O O O O Hf Hf O Hf Hf O O Hf Hf O O Hf Hf Hf O O Hf O Hf O O O O O O Hf Hf O O O Hf O Hf O O O O O O O O O O O O Hf O O O Hf Hf Zr Zr O O Al O O O O O O Al Al O O Al Al O Al O O", "tags": "111000110001001010101111110011110111101001001100010100001011100110110101222222112212222211212222122111211211212111222212121211211121111121121121111111111111111111111", "positions_angstrom": [[6.982, 2.949, 10.393], [2.891, 5.115, 9.886], [0.125, 8.692, 12.433], [10.055, 2.446, 8.845], [4.059, 4.326, 5.895], [10.076, 6.903, 7.687], [3.095, 9.095, 13.073], [0.085, 10.237, 11.992], [9.13, 8.247, 5.808], [6.52, 6.773, 7.65], [8.006, 0.011, 5.74], [5.002, 9.705, 10.759], [5.602, 4.932, 5.829], [1.937, 6.441, 5.587], [1.326, 7.117, 9.61], [5.473, 0.71, 6.478], [8.345, 7.623, 11.236], [7.048, 4.171, 7.882], [7.864, 9.014, 11.77], [9.766, 10.467, 7.593], [8.998, 0.451, 10.062], [9.715, 5.08, 13.328], [4.023, 0.319, 9.984], [3.409, 1.613, 9.304], [5.383, 5.11, 9.446], [1.679, 5.733, 12.044], [3.003, 5.303, 5.049], [2.064, 6.485, 7.212], [9.54, 0.857, 11.54], [7.776, 6.322, 12.019], [4.519, 2.927, 9.21], [3.476, 8.278, 14.406], [3.913, 1.186, 6.322], [1.504, 5.72, 10.46], [6.321, 3.79, 9.276], [8.324, 1.028, 12.567], [1.679, 8.406, 12.644], [9.46, 9.825, 6.103], [5.972, 0.198, 11.59], [7.665, 1.368, 7.935], [1.809, 9.397, 5.845], [8.007, 7.48, 9.631], [6.841, 5.403, 6.826], [6.835, 9.361, 7.854], [9.982, 7.636, 11.389], [0.525, 2.898, 10.06], [6.793, 7.977, 8.709], [0.389, 10.054, 5.319], [3.007, 0.001, 5.612], [9.782, 8.866, 15.369], [3.948, 2.685, 5.603], [3.953, 4.529, 8.936], [1.074, 7.456, 8.048], [0.328, 6.162, 5.282], [9.141, 1.09, 8.609], [9.542, 6.713, 6.16], [6.345, 0.983, 13.968], [3.537, 4.511, 7.376], [9.196, 10.313, 15.79], [9.802, 8.476, 13.821], [0.466, 4.512, 10.07], [3.166, 1.264, 7.767], [1.465, 8.93, 7.407], [10.401, 2.261, 11.416], [5.592, 8.528, 9.76], [2.218, 7.992, 5.082], [4.09, 8.89, 11.819], [8.117, 5.375, 13.296], [8.254, 5.712, 6.047], [2.061, 2.298, 9.884], [6.946, 0.243, 6.984], [4.156, 3.746, 14.161], [9.617, 8.933, 22.286], [2.613, 2.435, 20.717], [7.862, 4.839, 22.712], [7.866, 1.025, 21.197], [9.611, 2.438, 20.714], [4.364, 1.025, 21.2], [4.518, 5.235, 17.11], [7.89, 1.307, 19.112], [2.613, 7.683, 20.701], [0.865, 10.077, 22.718], [4.157, 0.135, 15.985], [7.868, 10.082, 22.718], [9.615, 5.156, 20.898], [6.116, 8.934, 22.29], [6.114, 10.41, 20.908], [0.866, 6.271, 21.18], [9.986, 9.507, 18.138], [4.481, 3.805, 18.768], [4.362, 10.081, 22.723], [2.248, 9.659, 17.953], [9.62, 7.684, 20.698], [2.615, 3.689, 22.299], [6.114, 3.692, 22.294], [7.863, 2.396, 22.67], [2.657, 2.819, 18.602], [9.613, 3.69, 22.296], [9.616, 10.41, 20.902], [6.621, 9.094, 16.83], [2.677, 1.42, 14.912], [7.823, 4.932, 16.555], [4.366, 2.394, 22.674], [6.209, 6.624, 16.772], [6.191, 7.894, 18.501], [0.865, 1.024, 21.196], [9.656, 2.891, 18.8], [4.423, 6.526, 18.938], [0.865, 7.635, 22.656], [9.413, 7.572, 18.525], [0.865, 4.833, 22.714], [1.052, 5.378, 17.044], [4.492, 2.48, 15.17], [2.746, 4.276, 17.122], [6.115, 5.157, 20.892], [7.868, 7.641, 22.652], [6.11, 2.436, 20.714], [2.617, 5.154, 20.9], [2.829, 7.898, 18.668], [7.866, 6.274, 21.178], [9.666, 1.766, 17.178], [4.366, 4.838, 22.714], [7.763, 6.513, 19.057], [2.614, 8.932, 22.288], [0.849, 1.364, 19.082], [8.01, 10.396, 17.546], [0.86, 2.39, 22.671], [2.54, 3.33, 13.927], [7.805, 9.003, 19.001], [6.491, 1.297, 16.987], [6.117, 7.686, 20.7], [0.889, 8.947, 15.823], [0.832, 3.972, 18.65], [9.582, 5.706, 17.357], [7.934, 3.818, 18.467], [6.049, 3.984, 16.876], [4.368, 7.64, 22.652], [4.53, 9.088, 18.552], [6.201, 2.663, 18.504], [2.615, 10.408, 20.905], [2.805, 6.928, 16.894], [4.291, 1.275, 18.95], [4.365, 6.272, 21.179], [0.675, 0.279, 17.197], [6.559, 2.359, 12.399], [1.069, 4.921, 13.772], [4.868, 3.395, 12.762], [8.849, 7.856, 16.261], [7.075, 10.03, 12.982], [6.844, 8.823, 14.194], [4.289, 5.102, 14.996], [2.435, 1.53, 17.048], [2.906, 0.171, 13.427], [1.212, 6.37, 15.094], [8.46, 3.434, 15.546], [9.956, 2.564, 15.598], [3.815, 10.542, 17.731], [0.689, 1.343, 15.154], [0.927, 6.854, 18.846], [7.043, 7.795, 15.525], [5.577, 1.06, 15.501], [0.517, 3.977, 15.652], [2.214, 7.77, 15.427], [7.456, 3.932, 13.046], [7.621, 6.043, 14.724]]}, "run_times": ["melt and quench of 2 cells with the learned potential PET-MAD, 64 runs (165 atoms): 2,112 to 6,407 s each on 4 vCPUs (AMD EPYC, Intel Xeon).", "r²SCAN relaxation, 128 runs (165 atoms): 99 to 1,020 s each on 16 vCPUs (AMD EPYC, Intel Xeon).", "HSE06 single point, 3 runs (165 atoms): 383 to 416 s each on 16 vCPUs (AMD EPYC)."]}